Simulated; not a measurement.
{"formula": "BaHg2Br6", "space_group": "C2/c", "property": "orbital make-up of the electronic states", "method": {"name": "r²SCAN+rVV10, with Löwdin's projections of the states", "program": "our DFT code", "known_error": "In our tests on 61 crystals, our DFT code and VASP agreed within 0.05 eV on a centre and 1 point on a share nine times in ten, but another choice of orbitals often changes a share by 10 to 60% of itself, and typically moves a centre by 0.1 eV, or by 0.3 for an early metal's d and 0.7 for a metal's p."}, "notes": ["Our DFT code projects the states on free atoms' orbitals, made orthogonal by Löwdin's method, and our own script averages over energy, so counts and shares are approximate.", "A shell's centre is the mean energy of the middle 80% of its filled states, over all its element's atoms, and its marks are the means around their 10% and 90% points. Its count includes its share of the bonds, so a formally empty shell has one too.", "Energies are from the valence-band top, and states are counted down to −17 eV. A shell may have gaps between its marks, so its centre is a mean and needn't be a level. Weight in a distant band can pull a mark far out, and the centre too.", "The shares of the highest filled and the lowest empty state are means over any states that are degenerate with them. Those within 0.3 eV can differ, since a flatter band nearby can outweigh that state.", "The empty d shell of Ba is projected on for the shares, and not for the counts.", "The d shell of Ba is wide enough to take in part of the neighbours' states, so its weight in the filled states can be too high.", "These states are calculated without spin–orbit coupling, which would split Ba 5p, Br 4p and Hg 5d.", "The remaining notes are on the crystal's structure and ground state.", "The gap of a halide in r²SCAN+rVV10 is typically 25 to 35% too narrow, by our tests."], "caution": "Some of these results are doubtful; see the notes after them.", "values": {"filled_shells": {"Ba 5p": {"electrons_per_atom": 6.0, "centre_eV": -11.57, "lower_mark_eV": -11.9, "upper_mark_eV": -11.5}, "Hg 5d": {"electrons_per_atom": 9.9, "centre_eV": -5.58, "lower_mark_eV": -6.1, "upper_mark_eV": -4.4}, "Br 4p": {"electrons_per_atom": 5.6, "centre_eV": -1.37, "lower_mark_eV": -3.6, "upper_mark_eV": -0.3}}, "shares_within_0.3_eV_of_the_valence_band_top_percent": {"Br 4p": 92, "Hg 5d": 5, "Ba 5d": 1, "the rest": 2}, "shares_within_0.3_eV_of_the_conduction_band_bottom_percent": {"Br 4p": 31, "Ba 5d": 2, "Hg 5d": 2, "the rest": 65}, "shares_of_the_highest_filled_state_percent": {"Br 4p": 89, "Hg 5d": 8, "Ba 5d": 1, "the rest": 2}, "shares_of_the_lowest_empty_state_percent": {"Br 4p": 28, "Hg 5d": 2, "Ba 5d": 1, "the rest": 69}}, "structure": {"cell": {"a": 14.899, "b": 11.438, "c": 7.545, "beta": 107.75}, "sites": [["Ba", "4e", 0, 0.1973, 0.25], ["Hg", "8f", 0.226, 0.3988, 0.1988], ["Br", "8f", 0.1078, 0.2833, 0.9543], ["Br", "8f", 0.1083, 0.0364, 0.6282], ["Br", "8f", 0.16, 0.3756, 0.5076]], "relaxed_in": "r²SCAN+rVV10", "starting_structure": "a calculated one from the Alexandria database"}, "ground_state": {"method": "r²SCAN+rVV10", "program": "our DFT code", "energy_above_hull_meV_per_atom": 60, "magnetic_order": "none"}, "notes_on_the_results": {"notes": ["The highest energy at which Ba 5p holds most of the states is −11.47 eV, and the next band begins 5.15 eV above that.", "The rest of the states lies in shells that aren't named, such as most elements' outer s, or in no orbital, as between the atoms. At the conduction-band bottom it is so large that the named shells are a poor description. Most metals' empty p shells aren't projected on, so their neighbours' counts and shares take in part of that weight."]}, "run_times": {"this_property": ["Our DFT code, r²SCAN+rVV10 single point with density of states, 2 runs (18 atoms, 36 k-points, 392-point k-mesh for the density of states): 83 to 84 s each on 16 vCPUs (Intel Xeon).", "Of these, the runs added for the analysis of the shells (methods run: r²SCAN+rVV10) used 22 vCPU-minutes.", "Of these, the runs added for the analysis of the band edges (methods run: r²SCAN+rVV10) used 22 vCPU-minutes.", "A calculation may also rest on runs that weren't added for it."]}}